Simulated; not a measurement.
{"formula": "CmHTe", "space_group": "P-6m2", "property": "relaxed structure and formation energy", "method": {"name": "r²SCAN", "program": "dft", "known_error": "On compounds of Pa to Cm in our tests, with or without rVV10, it missed over 50 measured formation enthalpies by 0.07 to 0.08 eV per atom and 147 volumes by 2.2% on average."}, "notes": ["DFT took every step of the relaxation. No distortion of lower symmetry was looked for, except any that an order of spins or orbitals brings, so the crystal may be unstable against one.", "The values with spin–orbit coupling rest on a further run, with no atom moved and the spins started along c. All the others leave it out. With Pa to Cm we haven't tested the coupling's effect on the formation energy against measurement, and it can differ much between functionals and between programs.", "The hull is built from a list of measured and predicted phases of these elements, in the same method. Most of those were relaxed by a learned potential and then loosely by DFT, which in a few left the potential's cell as it was.", "In our tests the cohesive energies of Th to Cm missed by up to 1 eV per atom.", "The density takes Cm's mass number as 247.", "The formation energy leaves out zero-point energy, which matters with so much hydrogen.", "Nearly all the compounds of Cm from which the hull is built are copies of like elements' compounds, so a missing competing phase is likelier than usual.", "Curium has no stable isotope, so this crystal is radioactive.", "Its gap is called direct or indirect in the zone of the magnetic cell, which is 4 times as large as the crystal's primitive cell and folds its bands.", "The gap in r²SCAN is typically 20 to 30% too narrow, by our tests.", "With spin–orbit coupling a gap in r²SCAN is usually too narrow, so it needn't be nearer the real one than the gap without.", "r²SCAN can choose the wrong magnetic order, or give one to a crystal that really has none."], "values": {"formation_energy_eV_per_atom": -1.264, "energy_above_hull_meV_per_atom": 0, "cohesive_energy_eV_per_atom": 4.06, "band_gap_eV": 1.71, "gap_is_direct": false, "least_direct_gap_eV": 1.98, "density_g_per_cm3": 10.05, "volume_Å3_per_atom": 20.68, "magnetic_order": "antiferromagnetic", "kind_of_order_is_decided_in_this_method": true, "net_moment_μB_per_formula_unit": 0.0, "formation_energy_with_spin_orbit_eV_per_atom": -1.245, "band_gap_with_spin_orbit_eV": 1.48, "dimensions_of_bonding": 3, "is_polar": false, "nearest_neighbours_Å": {"Cm–H": 2.35, "Cm–Te": 3.19}, "neighbours": {"Cm": "3 H at 2.35 Å and 6 Te at 3.19 Å", "H": "3 Cm at 2.35 Å", "Te": "6 Cm at 3.19 Å"}, "lowest_mixture_of_other_formulas": [{"formula": "Cm2Te3", "space_group": "Pnma", "share_of_atoms": 0.556, "formation_energy_eV_per_atom": -1.561, "structure_is_by_analogy": true}, {"formula": "CmH3", "space_group": "P-3c1", "share_of_atoms": 0.444, "formation_energy_eV_per_atom": -0.609, "structure_is_by_analogy": true}], "energy_above_that_mixture_meV_per_atom": -126}, "structure": {"cell": {"a": 4.078, "c": 4.307}, "sites": [["Cm", "1a", 0, 0, 0], ["H", "1c", "1/3", "2/3", 0], ["Te", "1f", "2/3", "1/3", 0.5]], "relaxed_in": "r²SCAN", "before_relaxation": {"source": "a guess, made by putting other elements into another crystal's structure, with its cell estimated from like compounds, by learned potentials and a fit to DFT's volumes", "space_group": "P-6m2", "cell": {"a": 4.079, "c": 4.291}, "sites": [["Cm", "1a", 0, 0, 0], ["H", "1c", "1/3", "2/3", 0], ["Te", "1f", "2/3", "1/3", 0.5]]}}, "notes_on_the_results": {"notes": ["Through its 3 H and 6 Te, Cm shares faces with 8 Cm, and corners with 12 Cm.", "The formation energy is relative to antiferromagnetic distorted double hcp Cm, H₂ molecules and trigonal Te.", "Another structure of this formula, one built by analogy with a form of NdHSe, in space group P6_3/mmc, lies 31 meV per atom above the crystal.", "The relaxed crystal is itself among the listed phases, one built by analogy with a form of SmHTe."]}, "run_times": {"relaxation_and_ground_state": ["r²SCAN single point, 11 runs (spin-polarised): from 6 s (6 atoms, 108 k-points, light settings) to 45 s (3 atoms, 12×12×12 k-mesh) on 4 vCPUs, summing to 3.2 min.", "r²SCAN single point, 2 runs (spin-polarised): 41 s (6 atoms, 864 k-points) and 58 s (12 atoms, 432 k-points) on 16 vCPUs (Intel Xeon).", "r²SCAN relaxation (3 atoms, 7×7×7 k-mesh, spin-polarised, 4 steps): 53 s on 4 vCPUs (Intel Xeon).", "r²SCAN single point with band energies, 2 runs (12 atoms, 432 k-points, spin-polarised): 96 s (bands at 65 k-points) and 1.9 min (bands at 8 k-points) on 16 vCPUs (Intel Xeon).", "r²SCAN single point with band energies (12 atoms, 32 k-points, bands at 11 k-points, spin-polarised): 83 s on 4 vCPUs (Intel Xeon).", "r²SCAN+SOC single point with band energies, 2 runs (12 atoms, 32 k-points): 2.9 min (bands at 11 k-points) and 5.9 min (with a search for the band edges over many further k-points) on 16 vCPUs (Intel Xeon).", "Together these used 4.1 vCPU-hours."]}}